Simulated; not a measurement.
{"formula": "Tb6TcO12", "space_group": "R-3", "property": "magnetic ground state among collinear orders", "method": {"name": "r²SCAN", "program": "our DFT code", "known_error": "On insulators without a U in our tests, it told rightly whether a magnet has a net moment or is an antiferromagnet in 124 of 135, missed measured ordered moments by 0.4 μB on average, and gave an order to 9 of 22 that really have none. Its competing phases and elements may have used any of our builds. Put on one zero, their energies agreed within 0.13 meV per atom in nine of ten, but about one magnetic run in fifty ended in another state."}, "notes": ["The moments are spins alone, and a site's is that within a sphere whose radius is about 0.4 of its atom's shortest bond. That holds only a third to three quarters of a 4d or 5d ion's spin.", "Tb is calculated as trivalent, with its 4f electrons held in the core, so their moment and levels are left out. Its PAW file is pslibrary's, regenerated with an added f projector that was set by agreement with VASP.", "Tb's filled 4f level can really lie above the anions' bands, and narrow the gap greatly."], "caution": "Some of these results are doubtful; see the notes after them.", "structure": {"cell": {"a": 9.787, "c": 9.36}, "sites": [["Tb", "18f", 0.0438, 0.2559, 0.6441], ["Tc", "3a", 0, 0, 0], ["O", "18f", 0.0342, 0.2241, 0.4013], ["O", "18f", 0.0398, 0.1838, 0.89]], "relaxed_in": "r²SCAN", "starting_structure": "a calculated one from the Alexandria database"}, "values": {"magnetic_order_without_4f_moments": "ferromagnetic", "kind_of_order_is_decided_in_this_method": false, "net_moment_without_4f_moments_μB_per_formula_unit": 1.0, "magnetisation_without_4f_moments_T": 0.045, "site_moments_without_4f_moments_μB": {"Tc": 0.57}, "list_of_orders": [{"order": "spins opposed in 1/3 of the Tc–Tc pairs at 6.45 Å", "energy_meV_per_magnetic_atom": -0.1}, {"order": "parallel spins", "energy_meV_per_magnetic_atom": 0}, {"order": "spins opposed in all of the Tc–Tc pairs at 6.45 Å", "energy_meV_per_magnetic_atom": 0.0}, {"order": "spins opposed in 2/3 of the Tc–Tc pairs at 6.45 Å", "energy_meV_per_magnetic_atom": 0.4}]}, "ground_state": {"method": "r²SCAN", "program": "our DFT code", "energy_above_hull_meV_per_atom": 0}, "notes_on_the_results": {"notes": ["By their coarse meshes of k-points, the list's energies can be several meV off.", "The magnetic order is undecided, since the lowest states are too close to rank with confidence. One of them has opposed spins and no net moment, and the values are for another.", "No state is clearly lower than this one, of those found from five collinear starts. The list's distances and energies, per Tc, are from rougher runs with fewer k-points, on the structure relaxed from parallel spins. With the full k-points, and relaxed only where that promised a gain, the best other state lies 0.1 meV per Tc lower. That is so slight that parallel spins are shown by convention. The gap depends on the order: in r²SCAN and on the same k-points, another state, with opposed spins and no net moment, has a gap that is 0.06 eV wider. The list leaves out the state without moments, which lies at +346.", "Without a U, the gap in r²SCAN of a compound with moments on an open d shell can be several times too narrow."]}}